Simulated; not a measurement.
{"formula": "BaNb4O6", "space_group": "P4/mmm", "property": "band gap", "method": {"name": "HSE06, without phonons or spin–orbit coupling", "program": "dft", "known_error": "In our tests HSE06 closed several narrow gaps, of up to 0.3 eV, and an optical one of 0.75 eV. A zero can also be false where the real crystal has a lower symmetry."}, "notes": ["The calculation keeps the crystal's symmetry, so it could miss a gap that needs orbitals or charges to order, or atoms to pair."], "values": {"band_gap_eV": 0.0}, "structure": {"cell": {"a": 4.192, "c": 8.215}, "sites": [["Ba", "1a", 0, 0, 0], ["Nb", "2e", 0, 0.5, 0.5], ["Nb", "2h", 0.5, 0.5, 0.2536], ["O", "1b", 0, 0, 0.5], ["O", "1c", 0.5, 0.5, 0], ["O", "4i", 0, 0.5, 0.243]], "relaxed_in": "r²SCAN", "starting_structure": "a calculated one from the Materials Project"}, "ground_state": {"method": "r²SCAN", "program": "dft", "energy_above_hull_meV_per_atom": 0, "band_gap_eV": 0.0, "magnetic_order": "none"}, "run_times": {"this_property": ["HSE06 single point with band energies (11 atoms, 128 k-points, bands at 2 k-points): 32 s on 16 vCPUs (AMD EPYC).", "HSE06 single point (11 atoms, 128 k-points): 22 s on 16 vCPUs (AMD EPYC).", "Together these used 14 vCPU-minutes."]}}